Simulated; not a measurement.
{"formula": "Ba2Co(OH)6", "space_group": "P2_1/c", "property": "infrared spectrum", "method": {"name": "r²SCAN+U (U = 2.3 eV on Co), from the harmonic vibrations at Γ and the Born charges, with those charges from Berry phases, and with the electronic permittivity in HSE06", "program": "dft", "known_error": "In our tests of r²SCAN on 200 measured infrared and Raman lines of 41 crystals, half of the frequencies were within 1.6% and nine in ten within 7%, soft ones worst, but no intensity was compared with a measurement; none of those tests was on a magnet."}, "notes": ["In our tests HSE06's electronic permittivity was 5% below the measured one in MnO, and 7 to 25% below PBEsol+U's in four oxides.", "By symmetry, the optical modes are 21Ag + 21Bg, seen in Raman spectra alone; and 23Au + 22Bu, seen in infrared spectra alone.", "Only a few kinds of bond are examined in naming a mode's motion, so it may also stretch others.", "The lines are at their harmonic, transverse frequencies. Stability away from Γ wasn't calculated. Intensities are areas, averaged over directions and for a mole of the formula as it's written. A relative one has the largest as 100, and is null where symmetry forbids the line. Brackets give the direction of the field that is absorbed. Only the main shares of the kinetic energy are given.", "Harmonic stretches of bonds to H lie several per cent above the real ones.", "The remaining notes are on the crystal's structure and ground state.", "In our tests on oxides, the gap in r²SCAN with a U missed measured ones by 0.5 eV on average, and was about as often too wide as too narrow.", "r²SCAN+U can choose the wrong magnetic order, or give one to a crystal that really has none."], "caution": "Some of these results are doubtful; see the notes after them.", "structure": {"cell": {"a": 5.984, "b": 6.295, "c": 10.349, "beta": 124.94}, "sites": [["Ba", "4e", 0.2694, 0.0602, 0.7474], ["Co", "2a", 0, 0, 0], ["O", "4e", 0.1645, 0.0137, 0.2433], ["O", "4e", 0.2184, 0.7263, 0.0352], ["O", "4e", 0.3499, 0.2111, 0.0425], ["H", "4e", 0.2739, 0.1733, 0.4675], ["H", "4e", 0.3217, 0.5753, 0.8114], ["H", "4e", 0.3106, 0.7219, 0.9832]], "relaxed_in": "r²SCAN+U (U = 2.3 eV on Co)", "starting_structure": "a measured one from the Crystallography Open Database"}, "values": {"infrared_active_lines": 45, "strongest_line_cm-1": 3711, "its_intensity_km_per_mol": 574, "total_intensity_km_per_mol": 6187, "highest_polar_longitudinal_frequency_cm-1": 3719, "lines": [{"frequency_cm-1": 64, "symmetry": "Ag", "relative_intensity": null, "raman_active": true, "kinetic_energy": "Ba 92%"}, {"frequency_cm-1": 73, "symmetry": "Bg", "relative_intensity": null, "raman_active": true, "kinetic_energy": "Ba 93%"}, {"frequency_cm-1": 81, "symmetry": "Bu (⊥ b)", "relative_intensity": 6, "raman_active": false, "kinetic_energy": "Ba 67%, Co 22%"}, {"frequency_cm-1": 82, "symmetry": "Au (∥ b)", "relative_intensity": 0, "raman_active": false, "kinetic_energy": "Ba 88%"}, {"frequency_cm-1": 86, "symmetry": "Au (∥ b)", "relative_intensity": 4, "raman_active": false, "kinetic_energy": "Ba 76%"}, {"frequency_cm-1": 87, "symmetry": "Ag", "relative_intensity": null, "raman_active": true, "kinetic_energy": "Ba 94%"}, {"frequency_cm-1": 95, "symmetry": "Bg", "relative_intensity": null, "raman_active": true, "kinetic_energy": "Ba 95%"}, {"frequency_cm-1": 98, "symmetry": "Ag", "relative_intensity": null, "raman_active": true, "kinetic_energy": "Ba 97%"}, {"frequency_cm-1": 116, "symmetry": "Au (∥ b)", "relative_intensity": 2, "raman_active": false, "kinetic_energy": "Co 67%, O 26%"}, {"frequency_cm-1": 116, "symmetry": "Bg", "relative_intensity": null, "raman_active": true, "kinetic_energy": "Ba 89%"}, {"frequency_cm-1": 118, "symmetry": "Bu (⊥ b)", "relative_intensity": 34, "raman_active": false, "kinetic_energy": "Co 45%, Ba 31%, O 23%"}, {"frequency_cm-1": 130, "symmetry": "Bu (⊥ b)", "relative_intensity": 28, "raman_active": false, "kinetic_energy": "Co 37%, Ba 31%, O 30%"}, {"frequency_cm-1": 133, "symmetry": "Au (∥ b)", "relative_intensity": 8, "raman_active": false, "kinetic_energy": "Co 36%, Ba 35%, O 28%"}, {"frequency_cm-1": 138, "symmetry": "Bu (⊥ b)", "relative_intensity": 40, "raman_active": false, "kinetic_energy": "O 56%, Co 25%, Ba 17%", "motion": "shifts OH groups"}, {"frequency_cm-1": 140, "symmetry": "Ag", "relative_intensity": null, "raman_active": true, "kinetic_energy": "O 95%", "motion": "shifts OH groups"}, {"frequency_cm-1": 157, "symmetry": "Au (∥ b)", "relative_intensity": 28, "raman_active": false, "kinetic_energy": "Co 43%, O 41%, Ba 15%"}, {"frequency_cm-1": 163, "symmetry": "Bu (⊥ b)", "relative_intensity": 47, "raman_active": false, "kinetic_energy": "O 45%, Co 38%", "motion": "stretches Co–O"}, {"frequency_cm-1": 164, "symmetry": "Bg", "relative_intensity": null, "raman_active": true, "kinetic_energy": "O 95%", "motion": "shifts OH groups"}, {"frequency_cm-1": 169, "symmetry": "Au (∥ b)", "relative_intensity": 18, "raman_active": false, "kinetic_energy": "O 60%, Co 29%", "motion": "shifts OH groups"}, {"frequency_cm-1": 172, "symmetry": "Bg", "relative_intensity": null, "raman_active": true, "kinetic_energy": "O 97%", "motion": "shifts OH groups"}, {"frequency_cm-1": 176, "symmetry": "Ag", "relative_intensity": null, "raman_active": true, "kinetic_energy": "O 98%", "motion": "shifts OH groups"}, {"frequency_cm-1": 189, "symmetry": "Bg", "relative_intensity": null, "raman_active": true, "kinetic_energy": "O 96%", "motion": "shifts OH groups"}, {"frequency_cm-1": 199, "symmetry": "Ag", "relative_intensity": null, "raman_active": true, "kinetic_energy": "O 93%", "motion": "shifts OH groups"}, {"frequency_cm-1": 211, "symmetry": "Bu (⊥ b)", "relative_intensity": 4, "raman_active": false, "kinetic_energy": "O 95%", "motion": "shifts OH groups"}, {"frequency_cm-1": 212, "symmetry": "Au (∥ b)", "relative_intensity": 6, "raman_active": false, "kinetic_energy": "O 92%", "motion": "shifts OH groups"}, {"frequency_cm-1": 218, "symmetry": "Bg", "relative_intensity": null, "raman_active": true, "kinetic_energy": "O 88%", "motion": "shifts OH groups"}, {"frequency_cm-1": 219, "symmetry": "Ag", "relative_intensity": null, "raman_active": true, "kinetic_energy": "O 91%", "motion": "shifts OH groups"}, {"frequency_cm-1": 224, "symmetry": "Au (∥ b)", "relative_intensity": 0, "raman_active": false, "kinetic_energy": "O 92%", "motion": "shifts OH groups"}, {"frequency_cm-1": 229, "symmetry": "Ag", "relative_intensity": null, "raman_active": true, "kinetic_energy": "O 94%", "motion": "shifts OH groups"}, {"frequency_cm-1": 230, "symmetry": "Bu (⊥ b)", "relative_intensity": 16, "raman_active": false, "kinetic_energy": "O 91%", "motion": "shifts OH groups"}, {"frequency_cm-1": 243, "symmetry": "Bu (⊥ b)", "relative_intensity": 42, "raman_active": false, "kinetic_energy": "O 77%, Co 19%", "motion": "shifts OH groups"}, {"frequency_cm-1": 244, "symmetry": "Ag", "relative_intensity": null, "raman_active": true, "kinetic_energy": "O 97%", "motion": "shifts OH groups"}, {"frequency_cm-1": 259, "symmetry": "Bg", "relative_intensity": null, "raman_active": true, "kinetic_energy": "O 93%", "motion": "shifts OH groups"}, {"frequency_cm-1": 264, "symmetry": "Au (∥ b)", "relative_intensity": 10, "raman_active": false, "kinetic_energy": "O 90%", "motion": "shifts OH groups"}, {"frequency_cm-1": 274, "symmetry": "Au (∥ b)", "relative_intensity": 42, "raman_active": false, "kinetic_energy": "O 77%, Co 16%", "motion": "shifts OH groups"}, {"frequency_cm-1": 276, "symmetry": "Ag", "relative_intensity": null, "raman_active": true, "kinetic_energy": "O 90%", "motion": "shifts OH groups"}, {"frequency_cm-1": 276, "symmetry": "Bu (⊥ b)", "relative_intensity": 41, "raman_active": false, "kinetic_energy": "O 68%, Co 24%", "motion": "shifts OH groups"}, {"frequency_cm-1": 286, "symmetry": "Bu (⊥ b)", "relative_intensity": 33, "raman_active": false, "kinetic_energy": "O 84%", "motion": "shifts OH groups"}, {"frequency_cm-1": 287, "symmetry": "Au (∥ b)", "relative_intensity": 2, "raman_active": false, "kinetic_energy": "O 82%", "motion": "shifts OH groups"}, {"frequency_cm-1": 290, "symmetry": "Bg", "relative_intensity": null, "raman_active": true, "kinetic_energy": "O 92%", "motion": "shifts OH groups"}, {"frequency_cm-1": 299, "symmetry": "Ag", "relative_intensity": null, "raman_active": true, "kinetic_energy": "O 92%", "motion": "shifts OH groups"}, {"frequency_cm-1": 304, "symmetry": "Au (∥ b)", "relative_intensity": 0, "raman_active": false, "kinetic_energy": "O 91%", "motion": "shifts OH groups"}, {"frequency_cm-1": 318, "symmetry": "Bg", "relative_intensity": null, "raman_active": true, "kinetic_energy": "O 91%", "motion": "shifts OH groups"}, {"frequency_cm-1": 326, "symmetry": "Bu (⊥ b)", "relative_intensity": 4, "raman_active": false, "kinetic_energy": "O 76%, Co 16%", "motion": "shifts OH groups"}, {"frequency_cm-1": 327, "symmetry": "Bg", "relative_intensity": null, "raman_active": true, "kinetic_energy": "O 91%", "motion": "shifts OH groups"}, {"frequency_cm-1": 340, "symmetry": "Au (∥ b)", "relative_intensity": 2, "raman_active": false, "kinetic_energy": "O 68%, Co 25%", "motion": "shifts OH groups"}, {"frequency_cm-1": 342, "symmetry": "Bu (⊥ b)", "relative_intensity": 17, "raman_active": false, "kinetic_energy": "O 83%", "motion": "shifts OH groups"}, {"frequency_cm-1": 386, "symmetry": "Bu (⊥ b)", "relative_intensity": 8, "raman_active": false, "kinetic_energy": "O 77%, Co 19%", "motion": "shifts OH groups"}, {"frequency_cm-1": 387, "symmetry": "Au (∥ b)", "relative_intensity": 26, "raman_active": false, "kinetic_energy": "O 73%, Co 23%", "motion": "shifts OH groups"}, {"frequency_cm-1": 396, "symmetry": "Bg", "relative_intensity": null, "raman_active": true, "kinetic_energy": "O 94%", "motion": "shifts OH groups"}, {"frequency_cm-1": 404, "symmetry": "Ag", "relative_intensity": null, "raman_active": true, "kinetic_energy": "O 96%", "motion": "shifts OH groups"}, {"frequency_cm-1": 586, "symmetry": "Ag", "relative_intensity": null, "raman_active": true, "kinetic_energy": "H 96%", "motion": "turns OH groups"}, {"frequency_cm-1": 597, "symmetry": "Bg", "relative_intensity": null, "raman_active": true, "kinetic_energy": "H 96%", "motion": "turns OH groups"}, {"frequency_cm-1": 616, "symmetry": "Bu (⊥ b)", "relative_intensity": 15, "raman_active": false, "kinetic_energy": "H 97%", "motion": "turns OH groups"}, {"frequency_cm-1": 626, "symmetry": "Au (∥ b)", "relative_intensity": 10, "raman_active": false, "kinetic_energy": "H 99%", "motion": "turns OH groups"}, {"frequency_cm-1": 632, "symmetry": "Bg", "relative_intensity": null, "raman_active": true, "kinetic_energy": "H 95%", "motion": "turns OH groups"}, {"frequency_cm-1": 642, "symmetry": "Ag", "relative_intensity": null, "raman_active": true, "kinetic_energy": "H 97%", "motion": "turns OH groups"}, {"frequency_cm-1": 672, "symmetry": "Bu (⊥ b)", "relative_intensity": 88, "raman_active": false, "kinetic_energy": "H 96%", "motion": "turns OH groups"}, {"frequency_cm-1": 686, "symmetry": "Bg", "relative_intensity": null, "raman_active": true, "kinetic_energy": "H 94%", "motion": "turns OH groups"}, {"frequency_cm-1": 690, "symmetry": "Ag", "relative_intensity": null, "raman_active": true, "kinetic_energy": "H 94%", "motion": "turns OH groups"}, {"frequency_cm-1": 690, "symmetry": "Au (∥ b)", "relative_intensity": 0, "raman_active": false, "kinetic_energy": "H 94%", "motion": "turns OH groups"}, {"frequency_cm-1": 700, "symmetry": "Au (∥ b)", "relative_intensity": 53, "raman_active": false, "kinetic_energy": "H 92%", "motion": "turns OH groups"}, {"frequency_cm-1": 704, "symmetry": "Bu (⊥ b)", "relative_intensity": 28, "raman_active": false, "kinetic_energy": "H 93%", "motion": "turns OH groups"}, {"frequency_cm-1": 727, "symmetry": "Au (∥ b)", "relative_intensity": 33, "raman_active": false, "kinetic_energy": "H 96%", "motion": "turns OH groups"}, {"frequency_cm-1": 731, "symmetry": "Ag", "relative_intensity": null, "raman_active": true, "kinetic_energy": "H 94%", "motion": "turns OH groups"}, {"frequency_cm-1": 738, "symmetry": "Bg", "relative_intensity": null, "raman_active": true, "kinetic_energy": "H 94%", "motion": "turns OH groups"}, {"frequency_cm-1": 749, "symmetry": "Bu (⊥ b)", "relative_intensity": 0, "raman_active": false, "kinetic_energy": "H 95%", "motion": "turns OH groups"}, {"frequency_cm-1": 794, "symmetry": "Bu (⊥ b)", "relative_intensity": 43, "raman_active": false, "kinetic_energy": "H 95%", "motion": "turns OH groups"}, {"frequency_cm-1": 806, "symmetry": "Au (∥ b)", "relative_intensity": 0, "raman_active": false, "kinetic_energy": "H 93%", "motion": "turns OH groups"}, {"frequency_cm-1": 831, "symmetry": "Ag", "relative_intensity": null, "raman_active": true, "kinetic_energy": "H 97%", "motion": "turns OH groups"}, {"frequency_cm-1": 835, "symmetry": "Bg", "relative_intensity": null, "raman_active": true, "kinetic_energy": "H 97%", "motion": "turns OH groups"}, {"frequency_cm-1": 873, "symmetry": "Bu (⊥ b)", "relative_intensity": 46, "raman_active": false, "kinetic_energy": "H 97%", "motion": "turns OH groups"}, {"frequency_cm-1": 892, "symmetry": "Au (∥ b)", "relative_intensity": 3, "raman_active": false, "kinetic_energy": "H 97%", "motion": "turns OH groups"}, {"frequency_cm-1": 910, "symmetry": "Ag", "relative_intensity": null, "raman_active": true, "kinetic_energy": "H 98%", "motion": "turns OH groups"}, {"frequency_cm-1": 921, "symmetry": "Bg", "relative_intensity": null, "raman_active": true, "kinetic_energy": "H 96%", "motion": "turns OH groups"}, {"frequency_cm-1": 3656, "symmetry": "Ag", "relative_intensity": null, "raman_active": true, "kinetic_energy": "H 94%", "motion": "stretches O–H"}, {"frequency_cm-1": 3658, "symmetry": "Bg", "relative_intensity": null, "raman_active": true, "kinetic_energy": "H 94%", "motion": "stretches O–H"}, {"frequency_cm-1": 3661, "symmetry": "Bu (⊥ b)", "relative_intensity": 69, "raman_active": false, "kinetic_energy": "H 94%", "motion": "stretches O–H"}, {"frequency_cm-1": 3662, "symmetry": "Au (∥ b)", "relative_intensity": 47, "raman_active": false, "kinetic_energy": "H 94%", "motion": "stretches O–H"}, {"frequency_cm-1": 3696, "symmetry": "Ag", "relative_intensity": null, "raman_active": true, "kinetic_energy": "H 94%", "motion": "stretches O–H"}, {"frequency_cm-1": 3697, "symmetry": "Au (∥ b)", "relative_intensity": 23, "raman_active": false, "kinetic_energy": "H 94%", "motion": "stretches O–H"}, {"frequency_cm-1": 3697, "symmetry": "Bu (⊥ b)", "relative_intensity": 34, "raman_active": false, "kinetic_energy": "H 94%", "motion": "stretches O–H"}, {"frequency_cm-1": 3698, "symmetry": "Bg", "relative_intensity": null, "raman_active": true, "kinetic_energy": "H 94%", "motion": "stretches O–H"}, {"frequency_cm-1": 3709, "symmetry": "Ag", "relative_intensity": null, "raman_active": true, "kinetic_energy": "H 94%", "motion": "stretches O–H"}, {"frequency_cm-1": 3710, "symmetry": "Bg", "relative_intensity": null, "raman_active": true, "kinetic_energy": "H 94%", "motion": "stretches O–H"}, {"frequency_cm-1": 3711, "symmetry": "Bu (⊥ b)", "relative_intensity": 100, "raman_active": false, "kinetic_energy": "H 94%", "motion": "stretches O–H"}, {"frequency_cm-1": 3711, "symmetry": "Au (∥ b)", "relative_intensity": 14, "raman_active": false, "kinetic_energy": "H 94%", "motion": "stretches O–H"}]}, "ground_state": {"method": "r²SCAN+U", "program": "dft", "energy_above_hull_meV_per_atom": 0, "magnetic_order": "antiferromagnetic"}, "notes_on_the_results": {"notes": ["The second strongest line, at 672 cm⁻¹, is 88% as strong as the strongest, so a small error could make them change places.", "The Born charges, as means over directions and each element's atoms, are 2.66 for Ba, 2.09 for Co, −1.62 for O and 0.38 for H."]}, "run_times": {"this_property": ["r²SCAN+U finite-difference Γ-point phonons with their ground state (30 atoms, 36 k-points, spin-polarised): 40 min on 16 vCPUs (Intel Xeon).", "r²SCAN+U single point with Berry-phase polarisation, 46 runs (30 atoms, 48 k-points, spin-polarised): 12 to 56 s each on 16 vCPUs, summing to 24 min.", "HSE06 single point (30 atoms, 8 k-points, spin-polarised): 19 s on 16 vCPUs (AMD EPYC).", "HSE06 DFPT permittivity and Born charges with their ground state (30 atoms, 8 k-points, further k-points of its own for the field's response, spin-polarised): 8.8 min on 16 vCPUs (Intel Xeon).", "Together these used 20 vCPU-hours."]}}